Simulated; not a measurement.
{"material": "amorphous SiO₂/largely crystalline HfO₂ with an oxide layer of 75% Nb and 25% Mo", "family": "dipole layers between amorphous silica and largely crystalline hafnia", "design": {"dopant": "Mo", "codopant": "Nb", "share": 75}, "added_cations_1e14_per_cm2": {"Mo": 1.81, "Nb": 5.44}, "method": "Learned potentials made this structure. NEP89 quenched the two films, and PET-MAD relaxed them, and then, with every mass set to 25 u, melted the middle of the stack at 5000 K, held it at 3200 K for 4.5 ps, cooled it to 1400 K in 9 ps and then to 100 K, and relaxed it. r²SCAN at 500 eV (PAW, Γ point, dipole correction) then relaxed it for up to 12 steps, towards 0.12 eV/Å. Atoms tagged 0 stayed where the potentials put them, and those tagged 2 moved as one body. The undoped stacks' and crystalline oxides' values were calculated beforehand in the DFT code, with the same PAW files. A threshold shift is the vacuum step of a blank, which is the same stack with a layer of HfO₂, less this stack's.", "check_against_measurements": "This method missed its check: for six elements, differences between mean shifts were 0.32 V off, where 0.25 was allowed and predicting no change gives 0.44. That supports a large change's direction, and not its size. The other quantities are unchecked. No measured shift was compared for Mo. No measured shift was compared for Nb.", "limits": "There is no silicon channel, gate metal or fixed charge, and the layer was put at the interface by hand. The potentials have no explicit long-range electrostatics. PET-MAD's energies favour large dipoles more than r²SCAN's do, so it probably exaggerates differences between layers. The slab's free faces can set its gap. The melt's height is fixed by an assumed volume for each oxide, which the added thickness mostly repeats.", "note": "This is one small glass. Its step scatters from glass to glass by 0.6 to 1.2 V, depending on the layer, so only the mean of many is a prediction. A state's shares are as the DFT code divides it among the atoms, and another division would give other shares.", "zero_of_the_shifts": "The blank only adds HfO₂ to HfO₂, which should shift nothing, yet its vacuum step lies 0.26 ± 0.05 V from that of the stack with no layer, for an unknown cause. So the zero of these shifts is unsure by about that much, and those from the blank were mostly more negative than the measured ones. This layer's mean shift is negative from the blank and positive from the stack with no layer, so the calculation doesn't show which way it moves a threshold.", "threshold_shift_of_all_cells_V": {"mean": -0.178, "standard_error": 0.065, "cells": 124, "mean_from_the_stack_with_no_layer": 0.084}, "r2SCAN": {"vacuum_step_hafnia_less_silica_eV": -1.792, "slab_gap_eV": 3.142, "highest_filled_state_shares": {"O": 0.95, "Si": 0.0, "Hf": 0.05, "Mo": 0.0, "Nb": 0.0}, "lowest_empty_state_shares": {"O": 0.35, "Si": 0.0, "Hf": 0.02, "Mo": 0.21, "Nb": 0.42}, "threshold_shift_V": -0.208, "largest_force_left_eV_per_angstrom": 0.104, "dopants": {"Mo": {"effective_coordination_number": 3.84, "oxygen_bond_angstrom": 1.757, "share_of_its_oxygens_on_Si": 0.0, "share_of_its_oxygens_on_Hf": 0.25}, "Nb": {"effective_coordination_number": 4.78, "oxygen_bond_angstrom": 1.922, "share_of_its_oxygens_on_Si": 0.26, "share_of_its_oxygens_on_Hf": 0.48}}, "Si_O_Si_bridges": 44, "oxygens_on_one_Si": 8, "O_O_bonds": 0}, "HSE06_on_that_structure": {"vacuum_step_hafnia_less_silica_eV": -1.854, "slab_gap_eV": 4.218}, "structure_from_the_learned_potentials": {"cell_angstrom": [10.5, 10.5, 30.0], "elements": "O O O O Si O O Si O O O Si O O Si O O Si O O O O O O O O O O Si O Si O Si O O Si O Si O O O O Si O Si O O Si O O Si Si Si O O Si O O O O O Si Si O Si Si O Si Si Si O O O O O O O O O O O Hf Hf O Hf Hf O O O O O O O O O O O O O Hf O Hf O Hf O O O Hf O O O O Hf O O O O O Hf O Hf O Hf Hf Hf Hf Hf Hf Hf Hf O O O Hf Hf O O Hf O O O Hf O Hf O O Mo Nb Nb O O O Nb O O O Nb O O O O O O O O Mo Nb O O O O O Nb", "tags": "10111101010011110011001101001001100010001001010101010111000000010100100111211111222121211122212122222212121112221111221211211111212212222222111211111111111111111111111111111", "positions_angstrom": [[1.18, 1.963, 9.898], [8.316, 8.392, 5.458], [5.25, 4.514, 16.21], [1.391, 0.431, 12.022], [1.241, 1.966, 11.521], [8.667, 4.763, 12.174], [6.318, 6.711, 5.28], [3.816, 4.056, 15.567], [1.421, 1.264, 5.534], [4.261, 1.571, 10.468], [6.534, 1.057, 5.959], [5.37, 5.598, 5.971], [4.485, 9.431, 10.311], [4.399, 5.106, 9.559], [8.638, 8.898, 11.507], [10.449, 2.726, 12.102], [9.181, 1.003, 5.6], [1.27, 0.757, 8.831], [7.884, 10.126, 12.264], [7.938, 2.242, 11.681], [0.269, 9.429, 5.734], [5.67, 9.144, 5.766], [8.228, 7.469, 12.157], [3.267, 7.428, 9.138], [2.613, 5.385, 7.575], [6.726, 5.839, 10.739], [7.86, 4.992, 8.136], [8.038, 2.604, 7.316], [5.163, 5.564, 10.905], [3.978, 0.631, 5.734], [2.709, 4.539, 6.19], [9.205, 6.199, 10.058], [3.643, 8.088, 10.585], [3.137, 3.019, 6.488], [5.168, 0.045, 8.032], [8.206, 8.943, 8.359], [1.202, 9.861, 9.629], [0.126, 0.5, 6.117], [1.202, 4.577, 5.598], [2.591, 0.856, 7.904], [4.141, 3.277, 14.16], [9.595, 8.329, 7.78], [6.825, 8.054, 6.041], [4.463, 6.94, 11.419], [2.78, 1.459, 6.403], [6.556, 0.552, 10.221], [8.992, 4.563, 5.796], [8.201, 6.079, 11.342], [10.44, 6.802, 5.806], [5.754, 1.305, 12.678], [10.389, 5.257, 6.279], [1.165, 9.538, 11.223], [3.793, 6.082, 8.415], [10.234, 8.984, 11.67], [9.323, 3.621, 9.903], [7.035, 0.914, 11.723], [3.939, 5.173, 5.303], [8.042, 10.459, 7.793], [7.034, 8.044, 7.67], [0.086, 0.824, 7.73], [4.993, 6.322, 7.372], [9.786, 8.22, 6.165], [7.77, 4.099, 6.786], [8.206, 8.898, 9.951], [9.235, 4.966, 9.005], [5.031, 0.341, 9.679], [6.305, 4.276, 6.128], [5.329, 0.082, 6.409], [9.087, 3.338, 11.49], [7.97, 1.132, 6.681], [10.423, 5.112, 7.913], [2.326, 8.445, 11.465], [4.73, 8.406, 19.191], [9.956, 3.449, 21.134], [5.747, 6.944, 24.666], [9.913, 7.017, 20.834], [4.549, 3.399, 21.025], [9.929, 10.429, 21.083], [4.637, 0.021, 20.999], [4.634, 6.846, 21.081], [8.51, 1.693, 22.904], [1.79, 8.69, 24.292], [4.376, 10.441, 23.193], [5.152, 2.65, 18.754], [9.624, 3.443, 23.193], [8.542, 6.679, 19.157], [5.788, 5.187, 22.71], [7.654, 6.833, 17.23], [10.361, 9.357, 18.928], [1.988, 6.865, 20.784], [8.189, 6.939, 24.718], [2.938, 10.44, 24.717], [3.261, 5.191, 22.905], [2.518, 1.59, 19.015], [0.497, 6.942, 24.664], [1.913, 3.452, 20.712], [5.747, 3.44, 24.668], [0.54, 8.689, 22.707], [2.938, 3.44, 24.72], [1.789, 5.19, 24.292], [8.189, 10.44, 24.716], [7.042, 8.689, 24.294], [8.728, 10.083, 17.235], [1.79, 1.688, 24.292], [2.035, 5.187, 18.853], [0.538, 5.191, 22.706], [1.995, 10.412, 20.85], [0.805, 8.719, 20.603], [7.224, 10.498, 20.884], [3.261, 1.692, 22.904], [8.512, 8.69, 22.903], [8.509, 5.192, 22.902], [6.368, 3.492, 17.427], [7.215, 4.823, 18.898], [7.144, 6.731, 20.661], [7.835, 8.627, 19.304], [8.188, 3.442, 24.72], [5.788, 1.682, 22.71], [5.936, 5.067, 20.619], [0.537, 1.682, 22.708], [3.309, 3.53, 19.222], [4.545, 5.269, 19.109], [7.04, 1.689, 24.294], [6.218, 8.666, 20.583], [3.469, 10.241, 19.356], [0.75, 5.186, 20.55], [0.925, 1.634, 20.624], [8.722, 3.34, 19.55], [4.375, 3.442, 23.196], [6.056, 1.674, 20.534], [2.938, 6.94, 24.718], [5.789, 8.688, 22.71], [10.447, 7.194, 17.742], [9.626, 10.441, 23.191], [7.041, 5.19, 24.294], [3.261, 8.69, 22.903], [0.498, 3.442, 24.662], [4.376, 6.942, 23.194], [5.748, 10.442, 24.666], [0.497, 10.441, 24.664], [10.05, 1.75, 19.176], [8.689, 0.036, 19.352], [3.135, 7.013, 17.469], [9.626, 6.941, 23.191], [7.185, 3.378, 20.962], [0.563, 2.396, 16.234], [9.763, 3.573, 15.916], [2.24, 1.299, 16.335], [3.399, 6.912, 19.416], [6.244, 1.741, 16.314], [1.086, 10.313, 16.744], [10.496, 5.182, 15.928], [1.583, 6.43, 16.601], [3.765, 0.12, 17.108], [9.805, 5.034, 19.135], [8.464, 3.441, 17.196], [10.274, 9.019, 16.974], [5.068, 4.224, 11.836], [7.527, 1.785, 19.001], [9.001, 3.26, 14.453], [2.298, 8.64, 19.167], [5.757, 0.076, 18.749], [9.098, 8.321, 15.339], [6.905, 6.709, 14.541], [3.212, 3.034, 16.766], [7.458, 7.755, 15.728], [4.354, 2.594, 12.329], [2.688, 5.225, 15.484], [1.201, 7.898, 15.68], [2.625, 1.078, 14.693], [2.508, 2.788, 12.073], [6.198, 9.132, 15.934], [5.64, 0.146, 16.942]]}, "structure_after_r2SCAN": {"cell_angstrom": [10.5, 10.5, 30.0], "elements": "O O O O Si O O Si O O O Si O O Si O O Si O O O O O O O O O O Si O Si O Si O O Si O Si O O O O Si O Si O O Si O O Si Si Si O O Si O O O O O Si Si O Si Si O Si Si Si O O O O O O O O O O O Hf Hf O Hf Hf O O O O O O O O O O O O O Hf O Hf O Hf O O O Hf O O O O Hf O O O O O Hf O Hf O Hf Hf Hf Hf Hf Hf Hf Hf O O O Hf Hf O O Hf O O O Hf O Hf O O Mo Nb Nb O O O Nb O O O Nb O O O O O O O O Mo Nb O O O O O Nb", "tags": "10111101010011110011001101001001100010001001010101010111000000010100100111211111222121211122212122222212121112221111221211211111212212222222111211111111111111111111111111111", "positions_angstrom": [[1.177, 1.946, 9.903], [8.316, 8.392, 5.458], [5.303, 3.389, 16.245], [1.242, 0.383, 12.022], [1.237, 1.925, 11.521], [8.681, 4.699, 12.182], [6.318, 6.711, 5.28], [3.865, 3.032, 15.571], [1.421, 1.264, 5.534], [4.304, 1.436, 10.425], [6.534, 1.057, 5.959], [5.37, 5.598, 5.971], [4.627, 9.318, 10.32], [4.382, 5.079, 9.558], [8.686, 8.79, 11.485], [10.518, 2.786, 12.104], [9.181, 1.003, 5.6], [1.27, 0.757, 8.831], [8.029, 10.078, 12.215], [8.051, 2.161, 11.548], [0.269, 9.429, 5.734], [5.67, 9.144, 5.766], [8.169, 7.406, 12.17], [3.277, 7.414, 9.164], [2.613, 5.385, 7.575], [6.69, 5.713, 10.785], [7.86, 4.992, 8.136], [8.038, 2.604, 7.316], [5.118, 5.465, 10.943], [3.978, 0.631, 5.734], [2.709, 4.539, 6.19], [9.161, 6.176, 10.081], [3.693, 8.04, 10.613], [3.137, 3.019, 6.488], [5.168, 0.045, 8.032], [8.206, 8.943, 8.359], [1.211, 9.852, 9.622], [0.126, 0.5, 6.117], [1.202, 4.577, 5.598], [2.591, 0.856, 7.904], [4.172, 2.44, 14.108], [9.595, 8.329, 7.78], [6.825, 8.054, 6.041], [4.449, 6.861, 11.458], [2.78, 1.459, 6.403], [6.649, 0.479, 10.144], [8.992, 4.563, 5.796], [8.163, 6.003, 11.363], [10.44, 6.802, 5.806], [5.891, 1.185, 12.558], [10.389, 5.257, 6.279], [1.165, 9.484, 11.204], [3.793, 6.082, 8.415], [10.287, 8.776, 11.612], [9.378, 3.62, 9.879], [7.169, 0.832, 11.635], [3.939, 5.173, 5.303], [8.042, 10.459, 7.793], [7.034, 8.044, 7.67], [0.086, 0.824, 7.73], [4.993, 6.322, 7.372], [9.786, 8.22, 6.165], [7.77, 4.099, 6.786], [8.219, 8.833, 9.945], [9.235, 4.966, 9.005], [5.12, 0.225, 9.661], [6.305, 4.276, 6.128], [5.329, 0.082, 6.409], [9.143, 3.316, 11.458], [7.97, 1.132, 6.681], [10.423, 5.112, 7.913], [2.403, 8.49, 11.481], [4.789, 7.305, 19.067], [10.058, 2.302, 20.947], [5.847, 5.8, 24.475], [10.002, 5.88, 20.66], [4.64, 2.24, 20.839], [9.999, 9.29, 20.885], [4.734, -1.083, 20.776], [4.737, 5.708, 20.905], [8.61, 0.548, 22.712], [1.89, 7.545, 24.101], [4.476, 9.297, 23.002], [5.186, 1.455, 18.578], [9.724, 2.298, 23.002], [8.602, 5.529, 18.92], [5.888, 4.043, 22.519], [7.646, 5.669, 17.04], [10.493, 8.372, 18.706], [2.084, 5.723, 20.626], [8.289, 5.794, 24.527], [3.037, 9.296, 24.525], [3.361, 4.047, 22.713], [2.53, 0.454, 18.855], [0.596, 5.798, 24.473], [1.99, 2.354, 20.484], [5.847, 2.296, 24.476], [0.64, 7.544, 22.516], [3.038, 2.296, 24.529], [1.889, 4.046, 24.101], [8.289, 9.296, 24.525], [7.142, 7.545, 24.102], [8.731, 8.932, 17.03], [1.89, 0.544, 24.101], [2.029, 4.118, 18.6], [0.638, 4.047, 22.515], [2.065, 9.268, 20.685], [0.838, 7.594, 20.4], [7.307, 9.386, 20.673], [3.36, 0.548, 22.712], [8.612, 7.546, 22.712], [8.609, 4.047, 22.711], [6.489, 2.232, 17.279], [7.264, 3.634, 18.706], [7.213, 5.586, 20.441], [7.979, 7.486, 19.154], [8.288, 2.298, 24.528], [5.888, 0.538, 22.519], [6.018, 3.919, 20.433], [0.637, 0.537, 22.517], [3.359, 2.393, 18.998], [4.556, 4.118, 18.988], [7.14, 0.544, 24.103], [6.336, 7.546, 20.395], [3.5, 9.109, 19.186], [0.813, 4.075, 20.368], [0.994, 0.5, 20.426], [8.801, 2.209, 19.383], [4.475, 2.297, 23.005], [6.122, 0.562, 20.358], [3.038, 5.796, 24.526], [5.888, 7.544, 22.518], [10.412, 6.123, 17.698], [9.726, 9.297, 23.0], [7.141, 4.046, 24.103], [3.36, 7.546, 22.712], [0.597, 2.298, 24.471], [4.476, 5.798, 23.002], [5.848, 9.297, 24.474], [0.597, 9.296, 24.473], [10.106, 0.629, 18.988], [8.733, -1.074, 19.113], [3.303, 5.905, 17.342], [9.726, 5.797, 23.0], [7.277, 2.241, 20.803], [0.643, 1.298, 15.691], [9.821, 2.511, 15.69], [2.292, 0.188, 16.11], [3.506, 5.803, 19.284], [6.284, 0.553, 16.104], [1.066, 9.264, 16.441], [10.566, 4.089, 15.921], [1.673, 5.304, 16.632], [3.771, -1.003, 17.008], [9.855, 3.898, 18.972], [8.608, 2.236, 17.028], [10.318, 7.916, 16.804], [4.974, 4.144, 11.899], [7.566, 0.692, 18.793], [8.916, 2.478, 14.274], [2.342, 7.5, 18.986], [5.962, -1.16, 18.445], [9.159, 7.127, 15.19], [6.995, 5.543, 14.306], [3.212, 1.94, 16.675], [7.505, 6.584, 15.522], [4.419, 2.385, 12.202], [2.723, 4.171, 15.472], [1.249, 6.773, 15.699], [2.909, -0.061, 14.552], [2.562, 2.642, 12.052], [6.233, 7.948, 15.658], [5.65, -1.052, 16.686]]}, "run_times": ["melt and quench of 2 cells with the learned potential PET-MAD, 64 runs (173 atoms): 2,499 to 8,274 s each on 4 vCPUs (AMD EPYC, Intel Xeon).", "r²SCAN relaxation, 127 runs (173 atoms): 129 to 1,338 s each on 16 vCPUs (AMD EPYC, Intel Xeon).", "HSE06 single point, 4 runs (173 atoms): 445 to 1,099 s each on 16 vCPUs (AMD EPYC, Intel Xeon)."]}